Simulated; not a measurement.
{"title": "On β-ZrF₄(100) with one added ZrF₄ unit, one Zr atom takes 1 en", "sort": "ligand addition", "process": "A model of a step in thermal atomic layer etching. Materials and reagents are varied systematically, so this pair needn't be a known or workable etch.", "surface": "β-ZrF₄(100) with one added ZrF₄ unit. The reacting atom is the added Zr. As prepared it has 6 F as neighbours, of which 2 F are terminal. But the starting surface here is a rebuilt form that a search found, 0.06 eV below the prepared one in r²SCAN+rVV10, in which the Zr atom has 6 F as neighbours.", "notation": "Each energy is that of its equation's right side less the left, so it's negative where energy is released. What isn't in square brackets is a gas. en is ethylenediamine.", "series": [{"series": "On fluorides and fluorinated surfaces, a metal atom takes 1 en", "what_changes": "the surface", "here": "β-ZrF₄(100) with one added ZrF₄ unit"}, {"series": "On β-ZrF₄(100) with one added ZrF₄ unit, one Zr atom takes 1 of a neutral base", "what_changes": "the ligand", "here": "en"}], "method": {"slab": "The slab was cut from the crystal, at r²SCAN+rVV10's lattice, as a stoichiometric and nonpolar one whose ending the learned potential PET-MAD chose. Both its sides were relaxed in r²SCAN+rVV10 before its lowest atoms were held. One formula unit was then put on top, in the lowest place that the potential found, as a model of a rough surface. A search with that potential then led to a lower form of its top, which DFT confirmed and relaxed. For this record DFT relaxed all but the 54 held atoms of the slab's 165 (Zr₃₃F₁₃₂), in a periodic cell of 12.59 by 12.59 Å at 75° (1.54 nm²) that is 35 Å high.", "dft": "Plane-wave PAW DFT in our DFT code, with a cutoff of 570 eV (around which the plane waves fade out), the Γ point alone, Gaussian smearing of 0.02 eV and a dipole correction. Each gas is one molecule in a box, at the same cutoff. Structures were converged on r²SCAN+rVV10's own forces, to 0.03 eV/Å unless a doubt says otherwise, by our optimiser, in which a learned potential only chooses the next point. Each energy is then a single point with a search for lower electronic states, magnetic ones included. The values in HSE06-D3(BJ), rev-vdW-DF2, RPBE and ωB97M-V are such single points on r²SCAN+rVV10's structures, and not those methods' own minima or saddles. RPBE has no dispersion term, so can put a state that dispersion binds, as it does a large adsorbed molecule, far too high.", "search": "Each changed surface was searched with the potential PET-MAD-S 1.6, learned from r²SCAN without spin, with D3(BJ) added, in 240 to 480 relaxations from random starts, short hot dynamics, ligands placed anew and hops of anions. Only forms in which every ligand is whole and bonded to the reacting atom, and no other metal atom has moved by over 1.6 Å, were counted. Those counts include a deeper search, from new starts and with more moves of anions, for the surface without its Zr atom and 4 F. The vacancy was also searched without the limit on moves, which gained 0.1 eV at most. More starts were then made from these states' forms and their relatives' (with other ligands, or more or fewer, on this slab or a like one), and most were first relaxed and ranked with a second learned potential. Such a start led DFT to the given form of [the starting surface]. This record's counts and times leave out that ranking, and the starts that weren't kept. Molecules' shapes and spins were searched with the learned potential OrbMol-v2. DFT relaxed the lowest one or few of each, and its own lowest is given. A lower form may exist.", "crystal": "The bulk crystal is ZrF₄ in the space group C2/c, relaxed in r²SCAN+rVV10, with a 3×3×4 mesh of k-points."}, "known_errors": ["This sort of step hasn't been checked against measurements on surfaces.", "A search with twice the effort and another seed led DFT to a form of one of the changed surfaces over 0.1 eV lower in 11 of 46 repeated cases (by up to 1.33 eV). Those repeats were made without any deeper search. On halides, slabs with 1.5 to 2.1 times the atoms changed 12 cases' energies by 0.076 eV on average (2.1% of their mean size), and by at most 0.22. VASP, on the same structures and where it found the same total moments, changed 26 cases' energies by 0.035 eV on average (1.3% of their mean size), and by at most 0.18. A finer k-mesh changed 24 cases' energies by 0.007 eV on average (0.2% of their mean size), and by at most 0.08.", "With two or more ligands on the atom, one search alone can miss a far lower form. ", "Molecules and crystals passed our check of the changes between like cases, against measured or tabulated enthalpies, which include the vibrations that these energies lack. r²SCAN+rVV10's mean errors, with their shares of the enthalpies' mean size, were 0.17 eV (5%) for 19 sublimations of halides, 0.10 eV (9%) for 13 gaseous dimers and adducts, 0.31 eV (33%) for 9 gas reactions that each exchange two to four F for Cl (half of it from InF₃ alone) and 0.33 eV (35%) for 4 reactions that form gaseous acetylacetonates. In the first two groups its values mostly lie above the enthalpies. On r²SCAN+rVV10's structures the four shares were 4, 8, 50 and 52% in HSE06-D3(BJ); 11, 10, 39 and 46% in rev-vdW-DF2; 43, 42, 41 and 53% in RPBE; 4, 5, 35 and 24% in ωB97M-V.", "Energies are electronic ones, extrapolated to no smearing, with no zero-point, thermal or entropy terms and no spin–orbit coupling. They hold for this slab and coverage, and the slab's size wasn't varied for this case.", "These are differences between minima. No barrier was calculated, nor any decomposition of the ligands, and each gas is the one written molecule, though some would condense or form larger ones."], "values": [{"quantity": "energy to take up the last ligand", "definition": "[the starting surface] + en → [the surface with 1 en on its Zr atom]", "eV": {"r²SCAN+rVV10": -3.18, "HSE06-D3(BJ)": -3.19, "rev-vdW-DF2": -3.01, "RPBE": -2.24, "ωB97M-V": -3.15}, "agreement": "The 4 methods with dispersion agree on the sign, and span 0.18 eV, or 6% of r²SCAN+rVV10's value. RPBE, without dispersion, has the same sign as r²SCAN+rVV10."}, {"quantity": "energy for the atom to leave with its ligands", "definition": "[the surface with 1 en on its Zr atom] → [the surface without its Zr atom and 4 F] + ZrF₄(en)", "eV": {"r²SCAN+rVV10": 3.38, "HSE06-D3(BJ)": 2.96, "rev-vdW-DF2": 2.53, "RPBE": 0.28, "ωB97M-V": 3.36}, "agreement": "The 4 methods with dispersion agree on the sign, and span 0.85 eV, or 25% of r²SCAN+rVV10's value. RPBE, without dispersion, has the same sign as r²SCAN+rVV10."}, {"quantity": "energy for the atom to leave as its plain halide", "definition": "[the starting surface] → [the surface without its Zr atom and 4 F] + ZrF₄", "eV": {"r²SCAN+rVV10": 2.1, "HSE06-D3(BJ)": 1.54, "rev-vdW-DF2": 1.21, "RPBE": -0.87, "ωB97M-V": 2.12}, "agreement": "The 4 methods with dispersion agree on the sign, and span 0.91 eV, or 43% of r²SCAN+rVV10's value. RPBE, without dispersion, has the opposite sign to r²SCAN+rVV10."}, {"quantity": "energy of the whole removal from this site", "definition": "[the starting surface] + en → [the surface without its Zr atom and 4 F] + ZrF₄(en)", "eV": {"r²SCAN+rVV10": 0.19, "HSE06-D3(BJ)": -0.23, "rev-vdW-DF2": -0.47, "RPBE": -1.96, "ωB97M-V": 0.21}, "agreement": "The 4 methods with dispersion disagree on the sign, and span 0.68 eV, at least twice the size of r²SCAN+rVV10's value. RPBE, without dispersion, has the opposite sign to r²SCAN+rVV10."}, {"quantity": "energy of the whole removal from the bulk crystal", "definition": "[one Zr atom's share of the bulk crystal] + en → ZrF₄(en)", "eV": {"r²SCAN+rVV10": 0.69, "HSE06-D3(BJ)": 0.52, "rev-vdW-DF2": 0.2, "RPBE": -0.72, "ωB97M-V": 0.71}, "agreement": "The 4 methods with dispersion agree on the sign, and span 0.51 eV, or 74% of r²SCAN+rVV10's value. RPBE, without dispersion, has the opposite sign to r²SCAN+rVV10."}], "notes": ["HSE06-D3(BJ), rev-vdW-DF2 and above all RPBE put the prepared surface below the rebuilt one, which shifts their values wherever only one side is rebuilt.", "With 1 en, 1 of the surface's own F has gone to a new site, and that state's energy includes this, on which the methods can differ much."], "states": {"about": "All of these are r²SCAN+rVV10's, unless a key names another method. An atom's number is its place in the cell, and a bonded neighbour is any atom within about 1.3 times the sum of the covalent radii. A slab's gap and edges are those of the whole thin slab at its k-points, surface states and underside included, so they aren't the material's own. Where a molecule has no bound empty level, its LUMO is a state of its box. The dipole is the whole cell's, and is positive where its positive end is on top. Numbers differ from state to state. Positions are those of the reacting atom, its ligands and their bonded neighbours, or of the atoms around a vacancy, with the vacuum along +z.", "each": [{"state": "the starting surface", "formula": "Zr₃₃F₁₃₂", "other_starts_relaxed_by_dft_lie_higher_by_eV": [0.06], "bonded_neighbours_Å": {"Zr161": "F164 1.88, F146 2.00, F165 2.04, F162 2.07, F141 2.07, F163 2.08"}, "bonds_that_tie_it_to_the_surface_Å": {"Zr161": [2.0, 2.04, 2.07, 2.07, 2.08]}, "bader_charges_e": {"Zr161": 2.88}, "gap_eV": {"r²SCAN+rVV10": 5.35, "HSE06-D3(BJ)": 6.89}, "band_edges_from_the_vacuum_eV": {"r²SCAN+rVV10": {"highest_filled": -10.2, "lowest_empty": -4.84}, "HSE06-D3(BJ)": {"highest_filled": -11.37, "lowest_empty": -4.48}}, "dipole_e_Å": 0.36, "positions_Å": "F141 9.02 8.54 17.37; F146 10.94 7.50 18.76; Zr161 9.47 8.69 19.39; F162 7.69 9.72 19.18; F163 10.50 10.39 18.79; F164 9.75 8.88 21.24; F165 8.31 7.00 19.41"}, {"state": "the surface with 1 en on its Zr atom", "formula": "Zr₃₃C₂H₈N₂F₁₃₂", "other_starts_relaxed_by_dft_lie_higher_by_eV": [0.11, 0.37, 0.57], "bonded_neighbours_Å": {"Zr161": "F162 1.91, F164 2.00, F165 2.08, F146 2.08, F141 2.16, N169 2.32, N166 2.37"}, "bonds_that_tie_it_to_the_surface_Å": {"Zr161": [2.0, 2.08, 2.08, 2.16]}, "ligands'_bonds_to_metal_atoms_Å": ["en: N166–Zr161 2.37, N169–Zr161 2.32"], "rise_from_its_starting_place_Å": 0.38, "bader_charges_e": {"Zr161": 2.8, "N166": -1.11, "N169": -1.15, "sum over the ligands": 0.29}, "gap_eV": {"r²SCAN+rVV10": 4.86, "HSE06-D3(BJ)": 6.05}, "band_edges_from_the_vacuum_eV": {"r²SCAN+rVV10": {"highest_filled": -8.47, "lowest_empty": -3.6}, "HSE06-D3(BJ)": {"highest_filled": -9.28, "lowest_empty": -3.23}}, "dipole_e_Å": 1.42, "positions_Å": "F141 7.64 9.50 19.14; F146 10.66 7.51 18.41; Zr161 9.49 8.58 19.77; F162 8.99 9.15 21.52; F164 10.01 10.09 18.56; F165 8.23 6.98 19.36; N166 10.36 6.79 21.05; C167 11.74 7.01 21.56; C168 11.96 8.49 21.79; N169 11.59 9.20 20.55; H170 10.34 5.92 20.52; H171 9.72 6.68 21.83; H172 11.93 6.44 22.47; H173 12.43 6.66 20.79; H174 11.31 8.85 22.59; H175 12.99 8.68 22.07; H176 12.27 8.97 19.83; H177 11.63 10.21 20.67"}, {"state": "en", "formula": "C₂H₈N₂", "other_starts_relaxed_by_dft_lie_higher_by_eV": [0.15], "bader_charges_e": {"N4": -1.04}}, {"state": "the surface without its Zr atom and 4 F", "formula": "Zr₃₂F₁₂₈", "other_starts_relaxed_by_dft_lie_higher_by_eV": [0.28], "bonded_neighbours_Å": {"F141": "Zr21 1.88", "F160": "Zr23 1.87", "Zr21": "F141 1.88, F142 1.91, F114 2.12, F111 2.14, F127 2.17, F110 2.21, F128 2.25", "Zr30": "F147 1.87, F128 2.02, F117 2.04, F134 2.04, F139 2.05, F109 2.12", "Zr26": "F148 1.87, F118 2.07, F122 2.08, F120 2.08, F125 2.10, F126 2.15, F121 2.20", "Zr22": "8 F at 2.07 to 2.14"}, "gap_eV": {"r²SCAN+rVV10": 5.56, "HSE06-D3(BJ)": 7.06}, "dipole_e_Å": 0.02, "positions_Å": "Zr21 5.99 9.62 17.95; Zr22 8.85 8.41 15.14; Zr26 12.36 7.21 17.04; Zr30 7.30 5.73 17.91; F141 6.92 10.15 19.50; F160 11.33 11.30 18.92"}, {"state": "ZrF₄(en)", "formula": "ZrC₂H₈N₂F₄", "bonded_neighbours_Å": {"Zr1": "F4 1.93, F3 1.93, F5 1.97, F2 1.97, N9 2.43, N6 2.43"}, "bader_charges_e": {"Zr1": 2.76, "F2": -0.75, "F3": -0.72, "F4": -0.72, "F5": -0.75, "N6": -1.1, "N9": -1.1}, "homo_lumo_gap_eV": {"r²SCAN+rVV10": 7.06, "HSE06-D3(BJ)": 7.78}, "positions_Å": "Zr1 7.59 7.94 10.15; F2 6.15 7.64 8.85; F3 8.05 6.11 10.52; F4 6.55 8.72 11.58; F5 9.32 8.78 10.54; N6 8.78 7.74 8.05; C7 9.05 9.06 7.46; C8 7.81 9.93 7.57; N9 7.44 10.07 9.00; H10 9.64 7.23 8.18; H11 8.19 7.19 7.43; H12 9.37 9.00 6.42; H13 9.86 9.51 8.04; H14 6.97 9.43 7.08; H15 7.97 10.89 7.08; H16 8.09 10.70 9.47; H17 6.51 10.46 9.09"}, {"state": "ZrF₄", "formula": "ZrF₄", "bonded_neighbours_Å": {"Zr1": "F5 1.90, F3 1.90, F2 1.90, F4 1.90"}, "bader_charges_e": {"Zr1": 2.75, "F5": -0.69}}]}, "run_times": ["r²SCAN+rVV10 relaxation in our DFT code, with the learned potential PET-MAD choosing the steps, 10 runs (160 to 177 atoms): 61 to 253 s each on 16 vCPUs (AMD EPYC, AMD EPYC 9755, Intel Xeon).", "r²SCAN+rVV10 single point in our DFT code, with a search for lower electronic states, 10 runs (160 to 177 atoms): 142 to 779 s each on 16 vCPUs (AMD EPYC, AMD EPYC 9755, Intel Xeon, Intel Xeon 6975P-C, Intel Xeon Platinum 8259CL).", "search for low forms with the learned potential PET-MAD and D3(BJ), 5 runs (160 to 177 atoms): 2,609 to 4,687 s each on 16 vCPUs (AMD EPYC, Intel Xeon).", "search for low forms with the learned potential PET-MAD and D3(BJ) (165 atoms): 3,458 s on 32 vCPUs (AMD EPYC).", "rev-vdW-DF2 single point in our DFT code, with a search for lower electronic states, 4 runs (160 to 177 atoms): 96 to 187 s each on 16 vCPUs (AMD EPYC, AMD EPYC 9755).", "RPBE single point in our DFT code, with a search for lower electronic states, 4 runs (160 to 177 atoms): 69 to 146 s each on 16 vCPUs (AMD EPYC, AMD EPYC 9755).", "HSE06-D3(BJ) single point in our DFT code, with a search for lower electronic states, 2 runs (165 to 177 atoms): 23 to 33 s each on one H100.", "ωB97M-V single point in our DFT code, with a search for lower electronic states, 2 runs (165 to 177 atoms): 79 to 88 s each on one H100.", "search for a molecule's low forms with the learned potential OrbMol-v2, 3 runs (5 to 17 atoms): 13 to 31 s each on 8 vCPUs (AMD EPYC, Intel Xeon).", "r²SCAN+rVV10 relaxation of a molecule in our DFT code, with the learned potential OrbMol-v2 choosing the steps, 4 runs (5 to 17 atoms): 17 to 36 s each on 16 vCPUs (AMD EPYC).", "r²SCAN+rVV10 single point of a molecule in our DFT code, with a search for lower electronic states, 3 runs (5 to 12 atoms): 40 to 44 s each on 8 vCPUs (AMD EPYC).", "rev-vdW-DF2 single point of a molecule in our DFT code, with a search for lower electronic states, 2 runs (5 to 12 atoms): 20 to 26 s each on 8 vCPUs (AMD EPYC).", "RPBE single point of a molecule in our DFT code, with a search for lower electronic states, 2 runs (5 to 12 atoms): 12 to 15 s each on 8 vCPUs (AMD EPYC).", "HSE06-D3(BJ) single point of a molecule in our DFT code, with a search for lower electronic states (12 atoms): 32 s on 8 vCPUs (AMD EPYC).", "ωB97M-V single point of a molecule in our DFT code, with a search for lower electronic states (12 atoms): 86 s on 8 vCPUs (AMD EPYC).", "HSE06-D3(BJ) single point in our DFT code, with a search for lower electronic states, 2 runs (160 atoms): 21 to 22 s each on one H200.", "ωB97M-V single point in our DFT code, with a search for lower electronic states, 2 runs (160 atoms): 59 to 61 s each on one H200.", "r²SCAN+rVV10 single point of a molecule in our DFT code, with a search for lower electronic states (17 atoms): 114 s on 16 vCPUs (Intel Xeon).", "rev-vdW-DF2 single point of a molecule in our DFT code, with a search for lower electronic states (17 atoms): 68 s on 16 vCPUs (Intel Xeon).", "RPBE single point of a molecule in our DFT code, with a search for lower electronic states (17 atoms): 21 s on 16 vCPUs (AMD EPYC 9755).", "HSE06-D3(BJ) single point of a molecule in our DFT code, with a search for lower electronic states (17 atoms): 15 s on one H100.", "ωB97M-V single point of a molecule in our DFT code, with a search for lower electronic states (17 atoms): 17 s on one H100.", "HSE06-D3(BJ) single point of a molecule in our DFT code, with a search for lower electronic states (5 atoms): 12 s on one H200.", "ωB97M-V single point of a molecule in our DFT code, with a search for lower electronic states (5 atoms): 14 s on one H200.", "r²SCAN+rVV10 single point of the bulk crystal in our DFT code, with a search for lower electronic states (30 atoms): 18 s on 16 vCPUs (AMD EPYC).", "rev-vdW-DF2 single point of the bulk crystal in our DFT code, with a search for lower electronic states (30 atoms): 11 s on 16 vCPUs (AMD EPYC).", "RPBE single point of the bulk crystal in our DFT code, with a search for lower electronic states (30 atoms): 10 s on 16 vCPUs (AMD EPYC).", "HSE06-D3(BJ) single point of the bulk crystal in our DFT code, with a search for lower electronic states (30 atoms): 23 s on one H200.", "ωB97M-V single point of the bulk crystal in our DFT code, with a search for lower electronic states (30 atoms): 36 s on one H200."]}